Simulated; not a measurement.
{"formula": "AgAu7In2Bi2", "space_group": "C2/m", "property": "Bader charges", "method": {"name": "r²SCAN, with Bader's analysis of the density", "program": "our DFT code", "known_error": "In our tests on over 100 crystals, our DFT code's and VASP's mean charges of an element differed by 0.01 e in the median, and by about 0.3 e at most, in perchlorates, where our DFT code's match a calculation with all the electrons."}, "notes": ["Sites are numbered by element in the order of the structure's list, and are given only where an element's atoms differ by 0.05 e or more.", "A Bader charge is not an oxidation state: in a salt it's usually smaller, and in an alloy it also counts how the atoms share the space.", "Our own script averages the atoms' charges, and gives any maximum of the density on a bond between two like atoms of a non-metal or metalloid to those atoms.", "Electrons between the atoms, as in an electride, count as an atom's unless the density has a maximum there.", "The values leave out spin–orbit coupling."], "structure": {"cell": {"a": 5.866, "b": 5.863, "c": 15.5, "beta": 93.83}, "sites": [["Ag", "2a", 0, 0, 0], ["Au", "2b", 0, 0.5, 0], ["Au", "4i", 0.3475, 0, 0.5712], ["Au", "8j", 0.2249, 0.2505, 0.8657], ["In", "4i", 0.4513, 0, 0.7441], ["Bi", "4i", 0.1377, 0, 0.3991]], "relaxed_in": "r²SCAN", "starting_structure": "a calculated one from the Alexandria database"}, "values": {"mean_charges_e": {"Ag": 0.3, "Au": -0.38, "In": 0.7, "Bi": 0.47}, "charges_of_unlike_sites_e": {"Au1": -0.15, "Au2": -0.64, "Au3": -0.3}, "mean_basin_volumes_Å3": {"Ag": 15.5, "Au": 21.9, "In": 21.3, "Bi": 27.2}}, "ground_state": {"method": "r²SCAN", "program": "our DFT code", "energy_above_hull_meV_per_atom": 84, "magnetic_order": "none"}, "run_times": {"this_property": ["Our DFT code, r²SCAN single point with Bader charges (12 atoms, 392 k-points): 14 s on 16 vCPUs (AMD EPYC)."]}}